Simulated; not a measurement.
{"formula": "Cu5Au6Al", "space_group": "P2/m", "property": "optical response and colour of a metal", "method": {"name": "r²SCAN", "program": "dft", "known_error": "In our tests on 21 metals, its reflectance near 633 nm missed the measured one by 4 percentage points in the median, but by 19 to 28 in copper, TiN and AuAl₂, and in an earlier test by 38 in VN."}, "notes": ["The spectrum is that of independent particles, without local fields or spin–orbit coupling. The free electrons' damping isn't calculated, but taken as 0.1 eV. The transitions between bands are smeared by 0.1 eV, and their lifetimes, which would smooth peaks and dips, are left out.", "A reflectance is a flat surface's at normal incidence, and the colour is that of its mirror reflection in daylight. They and ε are means over polarisations. The film is free-standing and has that mean ε, and the sunlight is AM1.5G. The sphere is far smaller than the wavelength, and a value for a range is a mean over photon energy.", "r²SCAN puts the filled d bands of Cu and Au too high, so any transitions from them begin too low, in a true metal by some tenths of an eV.", "The lowest plasmon is taken as the first energy at which ε₁ rises through zero with an ε₂ under 2, or under 5 if that zero is sharp."], "structure": {"cell": {"a": 4.558, "b": 5.754, "c": 7.071, "beta": 107.7}, "sites": [["Cu", "1a", 0, 0, 0], ["Cu", "2m", 0.2632, 0, 0.6608], ["Cu", "2n", 0.2627, 0.5, 0.6592], ["Au", "2j", 0.5, 0.2496, 0], ["Au", "4o", 0.2248, 0.2498, 0.3293], ["Al", "1b", 0, 0.5, 0]], "relaxed_in": "r²SCAN", "starting_structure": "a calculated one from the Alexandria database"}, "values": {"unscreened_plasma_energy_of_free_electrons_eV": 7.58, "least_unscreened_plasma_energy_over_polarisations_eV": 7.51, "polarisation_of_plasmon_and_onset": "none, as they are those of the mean ε", "lowest_plasmon_eV": null, "interband_onset_eV": null, "reflectance_percent": {"450 nm": 51, "550 nm": 66, "633 nm": 77, "650 nm": 80}, "permittivity_at_633_nm": {"ε1": -12, "ε2": 7.0}, "interband_ε2": {"0.5 eV": 68, "0.75 eV": 45, "1 eV": 21, "1.25 eV": 12, "1.5 eV": 7.1, "2 eV": 6.5, "3 eV": 7.7, "5 eV": 5.0}, "plasmonic_quality_−ε1/ε2_at_633_nm": 1.7, "colour_CIELAB": {"L*": 85, "a*": 2, "b*": 13, "C*": 14}, "sunlight_absorbed_by_an_opaque_piece_percent": 22, "daylight_through_a_10_nm_film_percent": 42, "width_of_hyperbolic_range_eV": 0.0, "absorption_of_a_small_sphere_in_water_um2_per_um3": {"400 to 700 nm": 28, "700 to 1350 nm": 1.6}, "mean_interband_ε2_from_800_to_2500_nm": 27}, "ground_state": {"method": "r²SCAN", "program": "dft", "energy_above_hull_meV_per_atom": 0, "magnetic_order": "none"}, "notes_on_the_results": {"notes": ["The free electrons' plasma energy is 7.58 eV (7.7 at 4° from c, 7.5 nearly perpendicular to the bc plane and 7.5 along b). The mean ε₁ first rises through zero at 7.12 eV, but with an ε₂ of 3.8 that is too damped to count as a plasmon. With such a loss a zero counts only if its width is under a fifth of its energy, and this one's width is more than that energy. The mean ε has no plasmon up to 22 eV.", "Up to 8 eV, the mean ε₂ of the transitions between bands has a local peak of 7.8 at 3.0 eV. It is already over 1 at 0.3 eV, the lowest energy that is looked at, so no onset is given.", "At 633 nm, depending on the polarisation, the reflectance runs from 74 to 82%, a contrast of 8 points.", "The absorption of a small sphere of it in water has no strong, clear peak between 0.5 and 5 eV, but rises to 82 μm² per μm³ by 5 eV. The sphere's plasmon needs ε₁ near −3.5 and a small ε₂.", "From 6.30 eV to 7.70 eV, ε₁ is negative for one polarisation and positive for another, and that is the widest of several such stretches. But to count as hyperbolic it has to be larger in size than ε₂ in both, and no such range is 0.05 eV wide. Within that stretch it comes nearest at 7.12 eV, where ε is −0.16 + 3.8i at 27° from c and 0.17 + 3.9i along b."]}, "run_times": {"this_property": ["r²SCAN single point with independent-particle optics (12 atoms, 320 k-points, 160-point k-mesh for the optics, 164 bands, k·p interpolation between the k-points): 73 s on 16 vCPUs (AMD EPYC)."]}}